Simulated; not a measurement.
{"formula": "YBiOS2", "space_group": "P4/nmm", "property": "dielectric response", "method": {"name": "r²SCAN perturbation theory for the field, and r²SCAN+rVV10 finite displacements for the vibrations, at 0 K", "program": "dft", "known_error": "In our tests of r²SCAN on salts of Pb or Bi, without spin–orbit coupling, the static permittivity was typically 17% from the measured one and up to 68% (12 crystals), and the electronic permittivity was typically 26% too low where it was over 10 (6 crystals)."}, "notes": ["The indices and the reflectance, at normal incidence, hold well below the gap and above the vibrations, and the polarisability is by Clausius and Mossotti's relation. A single permittivity is a mean over directions, and the single index and the reflectance follow from the mean electronic permittivity. The principal indices are listed lowest first, and the birefringence is their spread.", "Tensors have x along a and y in the plane of a and b, and a Born tensor is that of the atom at its site's listed position, with a row for each direction of the field. An element's sites are numbered in the structure's order.", "The listed frequencies are harmonic, at Γ and transverse, with each degenerate set given once. Stability away from Γ wasn't calculated.", "The remaining notes are on the crystal's structure and ground state.", "The ground state's two gaps alone don't show whether spin–orbit coupling has inverted the bands.", "Without spin–orbit coupling, the gap in r²SCAN+rVV10 of a compound of Pb, Bi or Po can be far wider than the real one, as it is in PbTe and Bi₂Te₃.", "With spin–orbit coupling a gap in r²SCAN+rVV10 is usually too narrow, unless the bands are inverted, so it needn't be nearer the real one than the gap without."], "caution": "Some of these results are doubtful; see the notes after them.", "values": {"static_permittivity": 102, "electronic_permittivity": 12.1, "ionic_permittivity": 89.7, "refractive_index": 3.49, "principal_refractive_indices": [2.558, 3.867, 3.867], "birefringence": 1.309, "reflectance_below_the_gap": 0.307, "electronic_polarisability_Å3_per_formula_unit": 20.0, "static_permittivity_tensor": [[145, 0, 0], [0, 145, 0], [0, 0, 16.2]], "electronic_permittivity_tensor": [[15.0, 0, 0], [0, 15.0, 0], [0, 0, 6.54]], "born_charges_e": [{"site": "Y", "mean": 4.26, "tensor": [[4.18, 0, 0], [0, 4.18, 0], [0, 0, 4.42]]}, {"site": "Bi", "mean": 5.62, "tensor": [[6.83, 0, 0], [0, 6.83, 0], [0, 0, 3.22]]}, {"site": "O", "mean": -3.0, "tensor": [[-2.79, 0, 0], [0, -2.79, 0], [0, 0, -3.42]]}, {"site": "S1", "mean": -5.05, "tensor": [[-6.89, 0, 0], [0, -6.89, 0], [0, 0, -1.37]]}, {"site": "S2", "mean": -1.83, "tensor": [[-1.33, 0, 0], [0, -1.33, 0], [0, 0, -2.84]]}], "infrared_active_frequencies_cm-1": [36, 82, 90, 130, 142, 313, 363, 530], "permittivity_that_each_adds": [14.9, 64.2, 1.23, 5.85, 0.74, 0.93, 1.54, 0.31], "other_optical_frequencies_cm-1": [30, 73, 93, 122, 134, 161, 236, 363, 365, 516], "highest_polar_longitudinal_frequency_cm-1": 576}, "structure": {"origin_choice": 2, "cell": {"a": 3.903, "c": 13.933}, "sites": [["Y", "2c", 0.25, 0.25, 0.0796], ["Bi", "2c", 0.25, 0.25, 0.6363], ["O", "2a", 0.75, 0.25, 0], ["S", "2c", 0.25, 0.25, 0.3933], ["S", "2c", 0.25, 0.25, 0.8164]], "relaxed_in": "r²SCAN+rVV10", "starting_structure": "a calculated one from the Open Quantum Materials Database"}, "ground_state": {"method": "r²SCAN+rVV10", "program": "dft", "energy_above_hull_meV_per_atom": 56, "magnetic_order": "none"}, "notes_on_the_results": {"notes": ["The least direct gap is only 0.91 eV in r²SCAN+rVV10, whose gaps are usually too narrow, and spin–orbit coupling is left out, so the electronic permittivity and the figures that follow from it may be far off.", "Of the 89.7 that the ions add to the mean permittivity, 64.2 comes from the vibration at 82 cm⁻¹ (kinetic energy 81% S and 16% Bi) and 14.9 from that at 36 cm⁻¹ (51% Y, 25% Bi and 16% S). The polar vibrations' mean frequency, weighted by what each adds and taken over inverse squares, is 64 cm⁻¹.", "The lowest optical vibration's kinetic energy is 90% Bi, and the highest one's 81% O.", "Spin–orbit coupling more than halves the gap in r²SCAN+rVV10, so these values, which leave it out, may be far off.", "The structure's symmetry forbids piezoelectricity."]}, "run_times": {"this_property": ["r²SCAN+rVV10 finite-difference Γ-point phonons with their ground state, 2 runs (10 atoms): 59 s (128 k-points) and 1.9 min (486 k-points) on 16 vCPUs (Intel Xeon).", "r²SCAN DFPT permittivity and Born charges with their ground state (10 atoms, 128 k-points, 432-point k-mesh for the density and further k-points of its own for the field's response): 83 s on 16 vCPUs (AMD EPYC).", "Together these used 69 vCPU-minutes."]}}